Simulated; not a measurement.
{"material": "amorphous Si₀.₇Sr₀.₃O₁.₇ on GaN", "family": "amorphous insulators on GaN and silicon carbide", "design": {"channel": "GaN", "host": "Si", "guest": "Sr", "share": 0.3, "nitrogen": 0}, "what": "one periodic stack of amorphous Si₀.₇Sr₀.₃O₁.₇ and GaN(0001), with two interfaces", "formula": "Ga120Sr13H18N120O82Si30", "method": "Quenched from the melt with the learned potential PET-MAD, and partly relaxed in r²SCAN with the channel's inner planes held. The barriers use this stack's line-up, HSE06 edges for the channel, and dielectric-dependent PBE0 edges for the vibrating glass. The channel is two mirrored halves, whose backs are capped with hydrogen and face each other across a gap.", "check_against_measurements": {"summary": "Barriers for holes were compared with 18 photoemission values from three groups, mostly of simple oxides on GaN. A change of insulator within one group's values was 0.63 eV off, against 1.03 eV for predicting no change, but among the metal oxides alone it was hardly better than predicting no change. Barriers for electrons failed the same check (1.6 eV off, no better than no change), and oxynitrides, the interface's own dipole and the other properties are unchecked.", "properties": {"barrier for holes": {"bar": "missed, with an error in a change of 0.63 eV, where 0.5 was allowed and predicting no change gives 1.03", "least_change_taken_as_resolved": "0.65 eV"}}, "failed": {"barrier for electrons": "an error in a change of 1.63 eV, against a bar of 0.50 and 1.60 for predicting no change"}}, "known_limit": "Against 12 measured cases on GaN and SiC, ten of this method's conduction edges were within about 0.8 eV, as often high as low. MgO's was about 3 eV too low, and that of an oxide of Al and Ti 1.5 eV too high. So a change in the barrier for electrons between insulators was no better than predicting none.", "caveats": ["By our own rule, a cell is partly crystallised if its cations' strongest Bragg peak is over half a perfect crystal's. Glassy ones have 0.15 to 0.4 of it, and some lie between.", "The hybrid's gaps of these glasses can miss those of real films by about 2 eV either way. Silica's is 9.9 eV against a measured 8.9 (Afanas'ev and Stesmans, 2000), and MgO's barriers on GaN are 2.3 eV for holes and 0.1 for electrons, against a measured 1.2 and 2.8 (Supardan and colleagues, 2019)."], "against_photoemission": "This very pair wasn't compared. In the check's SiO₂ on GaN, the barrier for holes is within 0.1 eV of the median of 2 series of measurements (whose values span 1.2 eV). This design may miss by another amount.", "quench_ps": 13.8, "partly_crystallised": false, "strongest_bragg_peak_of_the_cations": 0.202, "barriers_ev": {"electrons": 2.804, "holes": 1.966}, "r2scan_gap_at_one_k_point_ev": 2.086, "largest_force_left_ev_angstrom": 0.058, "structure_from_learned_potential": {"lattice_angstrom": [[9.567, 5.524, 0.0], [-9.567, 5.524, 0.0], [0.0, 0.0, 47.816]], "sites_fractional": [["Ga", 0.0032, 0.4982, 0.5875], ["Ga", 0.1634, 0.8298, 0.5868], ["Ga", 0.9974, 0.9997, 0.5859], ["Ga", 0.1677, 0.3321, 0.5864], ["Ga", 0.3346, 0.666, 0.5853], ["Ga", 0.3315, 0.1574, 0.5875], ["Ga", 0.5038, 0.4974, 0.587], ["Ga", 0.6682, 0.836, 0.5849], ["Ga", 0.4951, 0.9958, 0.589], ["Ga", 0.6652, 0.3249, 0.5873], ["Ga", 0.8325, 0.6661, 0.5861], ["Ga", 0.8326, 0.1692, 0.5826], ["N", 0.1665, 0.6661, 0.5731], ["N", 0.3313, 0.9952, 0.5729], ["N", 0.1681, 0.1651, 0.5744], ["N", 0.3377, 0.4982, 0.5732], ["N", 0.4995, 0.8334, 0.5736], ["N", 0.4979, 0.3274, 0.5743], ["N", 0.6652, 0.6662, 0.5732], ["N", 0.8338, 0.9997, 0.5711], ["N", 0.6596, 0.1587, 0.5724], ["N", 0.8334, 0.4966, 0.5749], ["N", 0.9982, 0.8326, 0.5735], ["N", 0.0036, 0.3346, 0.5721], ["Ga", 0.1664, 0.6668, 0.5325], ["Ga", 0.3336, 0.9994, 0.5326], ["Ga", 0.1673, 0.1666, 0.5328], ["Ga", 0.3344, 0.4998, 0.5325], ["Ga", 0.4999, 0.8343, 0.5326], ["Ga", 0.4995, 0.3322, 0.533], ["Ga", 0.6661, 0.6665, 0.5323], ["Ga", 0.8336, 0.9997, 0.5314], ["Ga", 0.6644, 0.1649, 0.5322], ["Ga", 0.8335, 0.499, 0.5331], ["Ga", 0.0001, 0.8334, 0.5325], ["Ga", 0.0012, 0.3343, 0.5319], ["N", 0.0, 0.5, 0.5191], ["N", 0.1667, 0.8333, 0.5191], ["N", 0.0, 0.0, 0.5191], ["N", 0.1667, 0.3333, 0.5191], ["N", 0.3333, 0.6667, 0.5191], ["N", 0.3333, 0.1667, 0.5191], ["N", 0.5, 0.5, 0.5191], ["N", 0.6667, 0.8333, 0.5191], ["N", 0.5, 0.0, 0.5191], ["N", 0.6667, 0.3333, 0.5191], ["N", 0.8333, 0.6667, 0.5191], ["N", 0.8333, 0.1667, 0.5191], ["Ga", 0.0, 0.5, 0.4781], ["Ga", 0.1667, 0.8333, 0.4781], ["Ga", 0.0, 0.0, 0.4781], ["Ga", 0.1667, 0.3333, 0.4781], ["Ga", 0.3333, 0.6667, 0.4781], ["Ga", 0.3333, 0.1667, 0.4781], ["Ga", 0.5, 0.5, 0.4781], ["Ga", 0.6667, 0.8333, 0.4781], ["Ga", 0.5, 0.0, 0.4781], ["Ga", 0.6667, 0.3333, 0.4781], ["Ga", 0.8333, 0.6667, 0.4781], ["Ga", 0.8333, 0.1667, 0.4781], ["N", 0.1667, 0.6667, 0.4648], ["N", 0.3333, 1.0, 0.4648], ["N", 0.1667, 0.1667, 0.4648], ["N", 0.3333, 0.5, 0.4648], ["N", 0.5, 0.8333, 0.4648], ["N", 0.5, 0.3333, 0.4648], ["N", 0.6667, 0.6667, 0.4648], ["N", 0.8333, 1.0, 0.4648], ["N", 0.6667, 0.1667, 0.4648], ["N", 0.8333, 0.5, 0.4648], ["N", 0.0, 0.8333, 0.4648], ["N", 1.0, 0.3333, 0.4648], ["Ga", 0.1667, 0.6667, 0.4238], ["Ga", 0.3333, 1.0, 0.4238], ["Ga", 0.1667, 0.1667, 0.4238], ["Ga", 0.3333, 0.5, 0.4238], ["Ga", 0.5, 0.8333, 0.4238], ["Ga", 0.5, 0.3333, 0.4238], ["Ga", 0.6667, 0.6667, 0.4238], ["Ga", 0.8333, 1.0, 0.4238], ["Ga", 0.6667, 0.1667, 0.4238], ["Ga", 0.8333, 0.5, 0.4238], ["Ga", 0.0, 0.8333, 0.4238], ["Ga", 1.0, 0.3333, 0.4238], ["N", 0.0, 0.5, 0.4104], ["N", 0.1667, 0.8333, 0.4104], ["N", 0.0, 0.0, 0.4104], ["N", 0.1667, 0.3333, 0.4104], ["N", 0.3333, 0.6667, 0.4104], ["N", 0.3333, 0.1667, 0.4104], ["N", 0.5, 0.5, 0.4104], ["N", 0.6667, 0.8333, 0.4104], ["N", 0.5, 0.0, 0.4104], ["N", 0.6667, 0.3333, 0.4104], ["N", 0.8333, 0.6667, 0.4104], ["N", 0.8333, 0.1667, 0.4104], ["Ga", 0.0, 0.5, 0.3695], ["Ga", 0.1667, 0.8333, 0.3695], ["Ga", 0.0, 0.0, 0.3695], ["Ga", 0.1667, 0.3333, 0.3695], ["Ga", 0.3333, 0.6667, 0.3695], ["Ga", 0.3333, 0.1667, 0.3695], ["Ga", 0.5, 0.5, 0.3695], ["Ga", 0.6667, 0.8333, 0.3695], ["Ga", 0.5, 0.0, 0.3695], ["Ga", 0.6667, 0.3333, 0.3695], ["Ga", 0.8333, 0.6667, 0.3695], ["Ga", 0.8333, 0.1667, 0.3695], ["N", 0.1667, 0.6667, 0.3561], ["N", 0.3333, 1.0, 0.3561], ["N", 0.1667, 0.1667, 0.3561], ["N", 0.3333, 0.5, 0.3561], ["N", 0.5, 0.8333, 0.3561], ["N", 0.5, 0.3333, 0.3561], ["N", 0.6667, 0.6667, 0.3561], ["N", 0.8333, 1.0, 0.3561], ["N", 0.6667, 0.1667, 0.3561], ["N", 0.8333, 0.5, 0.3561], ["N", 0.0, 0.8333, 0.3561], ["N", 1.0, 0.3333, 0.3561], ["H", 0.3333, 1.0, 0.3348], ["H", 0.1667, 0.1667, 0.3348], ["H", 0.3333, 0.5, 0.3348], ["H", 0.5, 0.8333, 0.3348], ["H", 0.6667, 0.6667, 0.3348], ["H", 0.6667, 0.1667, 0.3348], ["H", 0.8333, 0.5, 0.3348], ["H", 0.0, 0.8333, 0.3348], ["H", 1.0, 0.3333, 0.3348], ["Ga", 0.0002, 0.4943, 0.9988], ["Ga", 0.1612, 0.8304, 0.9985], ["Ga", 0.9963, 0.9963, 0.9988], ["Ga", 0.167, 0.3318, 0.0029], ["Ga", 0.3285, 0.6593, 0.0024], ["Ga", 0.3376, 0.1697, 0.9984], ["Ga", 0.5027, 0.4997, 0.0021], ["Ga", 0.6613, 0.8315, 0.9996], ["Ga", 0.4897, 0.9874, 0.0002], ["Ga", 0.6802, 0.3248, 0.999], ["Ga", 0.8368, 0.6706, 0.001], ["Ga", 0.8248, 0.1801, 0.9994], ["N", 0.1652, 0.6664, 0.0133], ["N", 0.3279, 0.9986, 0.0119], ["N", 0.1665, 0.1628, 0.0124], ["N", 0.3349, 0.4977, 0.0152], ["N", 0.495, 0.8252, 0.0146], ["N", 0.5093, 0.332, 0.0124], ["N", 0.6686, 0.6696, 0.0136], ["N", 0.83, 0.0056, 0.01], ["N", 0.6506, 0.1503, 0.0154], ["N", 0.8366, 0.502, 0.0126], ["N", 0.0002, 0.8362, 0.0146], ["N", 0.9996, 0.3314, 0.0145], ["Ga", 0.166, 0.667, 0.054], ["Ga", 0.3325, 0.9998, 0.0533], ["Ga", 0.1667, 0.1652, 0.0538], ["Ga", 0.3338, 0.5002, 0.0554], ["Ga", 0.4998, 0.8329, 0.0548], ["Ga", 0.5017, 0.3322, 0.0536], ["Ga", 0.6675, 0.6676, 0.0544], ["Ga", 0.8332, 0.0014, 0.0529], ["Ga", 0.6645, 0.1645, 0.055], ["Ga", 0.8339, 0.5002, 0.0537], ["Ga", 0.0007, 0.834, 0.0545], ["Ga", 0.9994, 0.3334, 0.0547], ["N", 0.0, 0.5, 0.0677], ["N", 0.1667, 0.8333, 0.0677], ["N", 0.0, 0.0, 0.0677], ["N", 0.1667, 0.3333, 0.0677], ["N", 0.3333, 0.6667, 0.0677], ["N", 0.3333, 0.1667, 0.0677], ["N", 0.5, 0.5, 0.0677], ["N", 0.6667, 0.8333, 0.0677], ["N", 0.5, 0.0, 0.0677], ["N", 0.6667, 0.3333, 0.0677], ["N", 0.8333, 0.6667, 0.0677], ["N", 0.8333, 0.1667, 0.0677], ["Ga", 0.0, 0.5, 0.1086], ["Ga", 0.1667, 0.8333, 0.1086], ["Ga", 0.0, 0.0, 0.1086], ["Ga", 0.1667, 0.3333, 0.1086], ["Ga", 0.3333, 0.6667, 0.1086], ["Ga", 0.3333, 0.1667, 0.1086], ["Ga", 0.5, 0.5, 0.1086], ["Ga", 0.6667, 0.8333, 0.1086], ["Ga", 0.5, 0.0, 0.1086], ["Ga", 0.6667, 0.3333, 0.1086], ["Ga", 0.8333, 0.6667, 0.1086], ["Ga", 0.8333, 0.1667, 0.1086], ["N", 0.1667, 0.6667, 0.122], ["N", 0.3333, 1.0, 0.122], ["N", 0.1667, 0.1667, 0.122], ["N", 0.3333, 0.5, 0.122], ["N", 0.5, 0.8333, 0.122], ["N", 0.5, 0.3333, 0.122], ["N", 0.6667, 0.6667, 0.122], ["N", 0.8333, 1.0, 0.122], ["N", 0.6667, 0.1667, 0.122], ["N", 0.8333, 0.5, 0.122], ["N", 0.0, 0.8333, 0.122], ["N", 1.0, 0.3333, 0.122], ["Ga", 0.1667, 0.6667, 0.1629], ["Ga", 0.3333, 1.0, 0.1629], ["Ga", 0.1667, 0.1667, 0.1629], ["Ga", 0.3333, 0.5, 0.1629], ["Ga", 0.5, 0.8333, 0.1629], ["Ga", 0.5, 0.3333, 0.1629], ["Ga", 0.6667, 0.6667, 0.1629], ["Ga", 0.8333, 1.0, 0.1629], ["Ga", 0.6667, 0.1667, 0.1629], ["Ga", 0.8333, 0.5, 0.1629], ["Ga", 0.0, 0.8333, 0.1629], ["Ga", 1.0, 0.3333, 0.1629], ["N", 0.0, 0.5, 0.1763], ["N", 0.1667, 0.8333, 0.1763], ["N", 0.0, 0.0, 0.1763], ["N", 0.1667, 0.3333, 0.1763], ["N", 0.3333, 0.6667, 0.1763], ["N", 0.3333, 0.1667, 0.1763], ["N", 0.5, 0.5, 0.1763], ["N", 0.6667, 0.8333, 0.1763], ["N", 0.5, 0.0, 0.1763], ["N", 0.6667, 0.3333, 0.1763], ["N", 0.8333, 0.6667, 0.1763], ["N", 0.8333, 0.1667, 0.1763], ["Ga", 0.0, 0.5, 0.2173], ["Ga", 0.1667, 0.8333, 0.2173], ["Ga", 0.0, 0.0, 0.2173], ["Ga", 0.1667, 0.3333, 0.2173], ["Ga", 0.3333, 0.6667, 0.2173], ["Ga", 0.3333, 0.1667, 0.2173], ["Ga", 0.5, 0.5, 0.2173], ["Ga", 0.6667, 0.8333, 0.2173], ["Ga", 0.5, 0.0, 0.2173], ["Ga", 0.6667, 0.3333, 0.2173], ["Ga", 0.8333, 0.6667, 0.2173], ["Ga", 0.8333, 0.1667, 0.2173], ["N", 0.1667, 0.6667, 0.2307], ["N", 0.3333, 1.0, 0.2307], ["N", 0.1667, 0.1667, 0.2307], ["N", 0.3333, 0.5, 0.2307], ["N", 0.5, 0.8333, 0.2307], ["N", 0.5, 0.3333, 0.2307], ["N", 0.6667, 0.6667, 0.2307], ["N", 0.8333, 1.0, 0.2307], ["N", 0.6667, 0.1667, 0.2307], ["N", 0.8333, 0.5, 0.2307], ["N", 0.0, 0.8333, 0.2307], ["N", 1.0, 0.3333, 0.2307], ["H", 0.3333, 1.0, 0.252], ["H", 0.1667, 0.1667, 0.252], ["H", 0.3333, 0.5, 0.252], ["H", 0.5, 0.8333, 0.252], ["H", 0.6667, 0.6667, 0.252], ["H", 0.6667, 0.1667, 0.252], ["H", 0.8333, 0.5, 0.252], ["H", 0.0, 0.8333, 0.252], ["H", 1.0, 0.3333, 0.252], ["Si", 0.686, 0.5707, 0.644], ["O", 0.9345, 0.2655, 0.7589], ["O", 0.4723, 0.8038, 0.9163], ["O", 0.3282, 0.2245, 0.7178], ["Sr", 0.3572, 0.3045, 0.6566], ["O", 0.1163, 0.5345, 0.7556], ["O", 0.2434, 0.3074, 0.8727], ["O", 0.8065, 0.0673, 0.8693], ["O", 0.9333, 0.9117, 0.8744], ["O", 0.7815, 0.7603, 0.7856], ["Sr", 0.8644, 0.468, 0.932], ["Si", 0.3046, 0.9684, 0.6385], ["O", 0.3904, 0.3763, 0.9179], ["O", 0.1551, 0.4353, 0.9168], ["Si", 0.4687, 0.8019, 0.95], ["O", 0.0621, 0.5174, 0.9618], ["Si", 0.169, 0.4276, 0.6967], ["O", 0.8214, 0.0285, 0.6662], ["Si", 0.7915, 0.827, 0.7538], ["O", 0.664, 0.796, 0.8856], ["O", 0.1592, 0.8453, 0.6252], ["O", 0.8115, 0.4786, 0.7907], ["O", 0.4069, 0.5871, 0.8855], ["Si", 0.9804, 0.408, 0.7417], ["O", 0.0692, 0.7728, 0.8706], ["Si", 0.4964, 0.7583, 0.8853], ["O", 0.0205, 0.3961, 0.7091], ["O", 0.028, 0.7487, 0.6896], ["O", 0.846, 0.4291, 0.7397], ["O", 0.4709, 0.8364, 0.8605], ["Si", 0.6689, 0.2996, 0.6565], ["O", 0.7592, 0.2395, 0.6735], ["Si", 0.0057, 0.6045, 0.8616], ["O", 0.8154, 0.6758, 0.6241], ["Sr", 0.0473, 0.9267, 0.8161], ["Si", 0.2738, 0.5553, 0.7527], ["O", 0.068, 0.1646, 0.7337], ["O", 0.8698, 0.7935, 0.7308], ["O", 0.6277, 0.7707, 0.7439], ["Si", 0.7231, 0.3864, 0.7643], ["O", 0.227, 0.9126, 0.7286], ["O", 0.111, 0.0177, 0.6934], ["O", 0.3137, 0.4761, 0.7744], ["Si", 0.0056, 0.8379, 0.9465], ["O", 0.61, 0.4117, 0.7493], ["O", 0.5746, 0.9742, 0.7587], ["Si", 0.2317, 0.2122, 0.8429], ["O", 0.9143, 0.737, 0.9162], ["O", 0.4035, 0.0702, 0.7643], ["O", 0.8478, 0.9915, 0.7618], ["Si", 0.1706, 0.1672, 0.7099], ["O", 0.1144, 0.9565, 0.9161], ["Si", 0.8281, 0.0278, 0.6319], ["O", 0.6105, 0.8044, 0.9613], ["O", 0.621, 0.3677, 0.829], ["Si", 0.4715, 0.3605, 0.9461], ["O", 0.5401, 0.4883, 0.6259], ["Sr", 0.3548, 0.29, 0.7692], ["Sr", 0.6119, 0.1036, 0.8527], ["Si", 0.5353, 0.8138, 0.763], ["O", 0.8785, 0.5833, 0.8397], ["O", 0.7639, 0.8592, 0.8336], ["O", 0.1913, 0.8308, 0.7861], ["O", 0.2154, 0.5221, 0.6687], ["Sr", 0.3131, 0.755, 0.8179], ["O", 0.1214, 0.587, 0.8449], ["Si", 0.179, 0.4868, 0.9481], ["O", 0.6231, 0.3944, 0.9371], ["O", 0.5198, 0.4451, 0.87], ["O", 0.8187, 0.3121, 0.8332], ["O", 0.1301, 0.8223, 0.9607], ["Si", 0.7922, 0.9182, 0.8661], ["O", 0.7425, 0.4732, 0.6595], ["Si", 0.7409, 0.0916, 0.6858], ["O", 0.2887, 0.515, 0.7197], ["Sr", 0.143, 0.1854, 0.9282], ["O", 0.3164, 0.1159, 0.6265], ["O", 0.3716, 0.7248, 0.756], ["O", 0.964, 0.0123, 0.6239], ["Sr", 0.6722, 0.6618, 0.9305], ["O", 0.456, 0.9274, 0.9633], ["O", 0.1589, 0.04, 0.7711], ["Si", 0.7916, 0.4336, 0.8235], ["O", 0.4947, 0.4964, 0.964], ["Si", 0.5276, 0.4374, 0.8362], ["O", 0.5891, 0.5908, 0.8226], ["O", 0.6682, 0.6577, 0.6692], ["Si", 0.1573, 0.8933, 0.6977], ["O", 0.2868, 0.951, 0.6735], ["O", 0.8579, 0.7014, 0.9632], ["O", 0.7952, 0.2933, 0.9728], ["Si", 0.0166, 0.8493, 0.8921], ["O", 0.5796, 0.9789, 0.6882], ["O", 0.5059, 0.0123, 0.8101], ["Sr", 0.7837, 0.5755, 0.7095], ["O", 0.9942, 0.9738, 0.9597], ["O", 0.663, 0.2247, 0.773], ["Si", 0.1863, 0.5029, 0.6348], ["Si", 0.3854, 0.4321, 0.8869], ["O", 0.439, 0.9583, 0.627], ["O", 0.8365, 0.1656, 0.6205], ["Si", 0.9125, 0.1283, 0.7426], ["Sr", 0.0167, 0.3291, 0.8585], ["O", 0.5249, 0.2457, 0.6727], ["O", 0.6864, 0.8802, 0.6232], ["O", 0.2473, 0.0791, 0.8475], ["O", 0.3279, 0.6428, 0.6237], ["O", 0.3556, 0.213, 0.96], ["Sr", 0.5055, 0.7726, 0.6609], ["O", 0.9374, 0.4913, 0.8859], ["O", 0.3306, 0.6434, 0.9598], ["O", 0.1661, 0.2826, 0.6875], ["O", 0.8174, 0.1124, 0.7157], ["O", 0.6517, 0.2738, 0.6235], ["Si", 0.671, 0.7461, 0.8099], ["Si", 0.23, 0.9497, 0.7636], ["Sr", 0.9204, 0.851, 0.6623], ["O", 0.1948, 0.3649, 0.6249], ["O", 0.1786, 0.3575, 0.9651], ["O", 0.0882, 0.1803, 0.8292], ["Sr", 0.4794, 0.1098, 0.7133], ["Si", 0.5368, 0.0695, 0.7795], ["O", 0.0462, 0.4978, 0.6246], ["O", 0.5575, 0.7823, 0.7959], ["O", 0.3708, 0.3354, 0.8245]]}, "structure_after_r2scan": {"lattice_angstrom": [[9.567, 5.524, 0.0], [-9.567, 5.524, 0.0], [0.0, 0.0, 47.816]], "sites_fractional": [["Ga", 0.0042, 0.4994, 0.5877], ["Ga", 0.1638, 0.8316, 0.587], ["Ga", 0.9977, 0.0028, 0.5853], ["Ga", 0.1685, 0.3341, 0.5867], ["Ga", 0.3356, 0.6677, 0.5852], ["Ga", 0.3313, 0.1594, 0.5875], ["Ga", 0.5035, 0.4995, 0.5879], ["Ga", 0.6693, 0.8382, 0.5851], ["Ga", 0.4944, 0.9969, 0.5891], ["Ga", 0.6674, 0.328, 0.5874], ["Ga", 0.8314, 0.6639, 0.5857], ["Ga", 0.8325, 0.1707, 0.5832], ["N", 0.1674, 0.6684, 0.5732], ["N", 0.3313, 0.9967, 0.573], ["N", 0.169, 0.1675, 0.5741], ["N", 0.3384, 0.4999, 0.5732], ["N", 0.5006, 0.8356, 0.5737], ["N", 0.4991, 0.3302, 0.5749], ["N", 0.6653, 0.6673, 0.5735], ["N", 0.8337, 0.0018, 0.571], ["N", 0.6593, 0.1603, 0.5728], ["N", 0.8353, 0.4973, 0.5742], ["N", 0.9977, 0.8335, 0.5738], ["N", 0.0039, 0.3355, 0.5724], ["Ga", 0.1664, 0.667, 0.5326], ["Ga", 0.3336, 0.9996, 0.5326], ["Ga", 0.1675, 0.1673, 0.5327], ["Ga", 0.3345, 0.4999, 0.5326], ["Ga", 0.5001, 0.8347, 0.5327], ["Ga", 0.4997, 0.3328, 0.5333], ["Ga", 0.6659, 0.6665, 0.5325], ["Ga", 0.8334, 0.0001, 0.5313], ["Ga", 0.6643, 0.1651, 0.5324], ["Ga", 0.834, 0.4991, 0.5329], ["Ga", 0.0001, 0.8335, 0.5326], ["Ga", 0.0013, 0.3344, 0.5321], ["N", 0.0, 0.5, 0.5191], ["N", 0.1667, 0.8333, 0.5191], ["N", 0.0, 0.0, 0.5191], ["N", 0.1667, 0.3333, 0.5191], ["N", 0.3333, 0.6667, 0.5191], ["N", 0.3333, 0.1667, 0.5191], ["N", 0.5, 0.5, 0.5191], ["N", 0.6667, 0.8333, 0.5191], ["N", 0.5, 0.0, 0.5191], ["N", 0.6667, 0.3333, 0.5191], ["N", 0.8333, 0.6667, 0.5191], ["N", 0.8333, 0.1667, 0.5191], ["Ga", 0.0, 0.5, 0.4781], ["Ga", 0.1667, 0.8333, 0.4781], ["Ga", 0.0, 0.0, 0.4781], ["Ga", 0.1667, 0.3333, 0.4781], ["Ga", 0.3333, 0.6667, 0.4781], ["Ga", 0.3333, 0.1667, 0.4781], ["Ga", 0.5, 0.5, 0.4781], ["Ga", 0.6667, 0.8333, 0.4781], ["Ga", 0.5, 0.0, 0.4781], ["Ga", 0.6667, 0.3333, 0.4781], ["Ga", 0.8333, 0.6667, 0.4781], ["Ga", 0.8333, 0.1667, 0.4781], ["N", 0.1667, 0.6667, 0.4648], ["N", 0.3333, 1.0, 0.4648], ["N", 0.1667, 0.1667, 0.4648], ["N", 0.3333, 0.5, 0.4648], ["N", 0.5, 0.8333, 0.4648], ["N", 0.5, 0.3333, 0.4648], ["N", 0.6667, 0.6667, 0.4648], ["N", 0.8333, 1.0, 0.4648], ["N", 0.6667, 0.1667, 0.4648], ["N", 0.8333, 0.5, 0.4648], ["N", 0.0, 0.8333, 0.4648], ["N", 1.0, 0.3333, 0.4648], ["Ga", 0.1667, 0.6667, 0.4238], ["Ga", 0.3333, 1.0, 0.4238], ["Ga", 0.1667, 0.1667, 0.4238], ["Ga", 0.3333, 0.5, 0.4238], ["Ga", 0.5, 0.8333, 0.4238], ["Ga", 0.5, 0.3333, 0.4238], ["Ga", 0.6667, 0.6667, 0.4238], ["Ga", 0.8333, 1.0, 0.4238], ["Ga", 0.6667, 0.1667, 0.4238], ["Ga", 0.8333, 0.5, 0.4238], ["Ga", 0.0, 0.8333, 0.4238], ["Ga", 1.0, 0.3333, 0.4238], ["N", 0.0, 0.5, 0.4104], ["N", 0.1667, 0.8333, 0.4104], ["N", 0.0, 0.0, 0.4104], ["N", 0.1667, 0.3333, 0.4104], ["N", 0.3333, 0.6667, 0.4104], ["N", 0.3333, 0.1667, 0.4104], ["N", 0.5, 0.5, 0.4104], ["N", 0.6667, 0.8333, 0.4104], ["N", 0.5, 0.0, 0.4104], ["N", 0.6667, 0.3333, 0.4104], ["N", 0.8333, 0.6667, 0.4104], ["N", 0.8333, 0.1667, 0.4104], ["Ga", 0.0, 0.5, 0.3695], ["Ga", 0.1667, 0.8333, 0.3695], ["Ga", 0.0, 0.0, 0.3695], ["Ga", 0.1667, 0.3333, 0.3695], ["Ga", 0.3333, 0.6667, 0.3695], ["Ga", 0.3333, 0.1667, 0.3695], ["Ga", 0.5, 0.5, 0.3695], ["Ga", 0.6667, 0.8333, 0.3695], ["Ga", 0.5, 0.0, 0.3695], ["Ga", 0.6667, 0.3333, 0.3695], ["Ga", 0.8333, 0.6667, 0.3695], ["Ga", 0.8333, 0.1667, 0.3695], ["N", 0.1667, 0.6667, 0.3561], ["N", 0.3333, 1.0, 0.3561], ["N", 0.1667, 0.1667, 0.3561], ["N", 0.3333, 0.5, 0.3561], ["N", 0.5, 0.8333, 0.3561], ["N", 0.5, 0.3333, 0.3561], ["N", 0.6667, 0.6667, 0.3561], ["N", 0.8333, 1.0, 0.3561], ["N", 0.6667, 0.1667, 0.3561], ["N", 0.8333, 0.5, 0.3561], ["N", 0.0, 0.8333, 0.3561], ["N", 1.0, 0.3333, 0.3561], ["H", 0.3333, 1.0, 0.3348], ["H", 0.1667, 0.1667, 0.3348], ["H", 0.3333, 0.5, 0.3348], ["H", 0.5, 0.8333, 0.3348], ["H", 0.6667, 0.6667, 0.3348], ["H", 0.6667, 0.1667, 0.3348], ["H", 0.8333, 0.5, 0.3348], ["H", 0.0, 0.8333, 0.3348], ["H", 1.0, 0.3333, 0.3348], ["Ga", 0.0017, 0.4971, 0.999], ["Ga", 0.1625, 0.8332, 0.9987], ["Ga", 0.9974, 0.9992, 0.999], ["Ga", 0.1679, 0.3348, 0.0026], ["Ga", 0.3301, 0.6624, 0.0026], ["Ga", 0.3385, 0.1724, 0.9984], ["Ga", 0.5038, 0.5022, 0.0021], ["Ga", 0.6621, 0.8341, 0.9997], ["Ga", 0.4911, 0.9913, 0.0008], ["Ga", 0.6812, 0.3273, 0.9989], ["Ga", 0.8382, 0.6734, 0.0009], ["Ga", 0.8257, 0.1824, 0.9993], ["N", 0.1668, 0.6691, 0.0134], ["N", 0.3288, 0.0015, 0.0122], ["N", 0.1677, 0.166, 0.0124], ["N", 0.336, 0.5003, 0.0151], ["N", 0.496, 0.8279, 0.0147], ["N", 0.5104, 0.3345, 0.0123], ["N", 0.6699, 0.6722, 0.0135], ["N", 0.8309, 0.0077, 0.0102], ["N", 0.6527, 0.1538, 0.0156], ["N", 0.8379, 0.5045, 0.0126], ["N", 0.0013, 0.8387, 0.0147], ["N", 0.0006, 0.3337, 0.0145], ["Ga", 0.1661, 0.6674, 0.0541], ["Ga", 0.3325, 0.0003, 0.0534], ["Ga", 0.1669, 0.1657, 0.0537], ["Ga", 0.3338, 0.5004, 0.0553], ["Ga", 0.4999, 0.8331, 0.0549], ["Ga", 0.502, 0.3326, 0.0536], ["Ga", 0.6676, 0.668, 0.0543], ["Ga", 0.8331, 0.0018, 0.0529], ["Ga", 0.6647, 0.1649, 0.0551], ["Ga", 0.834, 0.5006, 0.0537], ["Ga", 0.0007, 0.8343, 0.0545], ["Ga", 0.9996, 0.3335, 0.0546], ["N", 0.0, 0.5, 0.0677], ["N", 0.1667, 0.8333, 0.0677], ["N", 0.0, 0.0, 0.0677], ["N", 0.1667, 0.3333, 0.0677], ["N", 0.3333, 0.6667, 0.0677], ["N", 0.3333, 0.1667, 0.0677], ["N", 0.5, 0.5, 0.0677], ["N", 0.6667, 0.8333, 0.0677], ["N", 0.5, 0.0, 0.0677], ["N", 0.6667, 0.3333, 0.0677], ["N", 0.8333, 0.6667, 0.0677], ["N", 0.8333, 0.1667, 0.0677], ["Ga", 0.0, 0.5, 0.1086], ["Ga", 0.1667, 0.8333, 0.1086], ["Ga", 0.0, 0.0, 0.1086], ["Ga", 0.1667, 0.3333, 0.1086], ["Ga", 0.3333, 0.6667, 0.1086], ["Ga", 0.3333, 0.1667, 0.1086], ["Ga", 0.5, 0.5, 0.1086], ["Ga", 0.6667, 0.8333, 0.1086], ["Ga", 0.5, 0.0, 0.1086], ["Ga", 0.6667, 0.3333, 0.1086], ["Ga", 0.8333, 0.6667, 0.1086], ["Ga", 0.8333, 0.1667, 0.1086], ["N", 0.1667, 0.6667, 0.122], ["N", 0.3333, 1.0, 0.122], ["N", 0.1667, 0.1667, 0.122], ["N", 0.3333, 0.5, 0.122], ["N", 0.5, 0.8333, 0.122], ["N", 0.5, 0.3333, 0.122], ["N", 0.6667, 0.6667, 0.122], ["N", 0.8333, 1.0, 0.122], ["N", 0.6667, 0.1667, 0.122], ["N", 0.8333, 0.5, 0.122], ["N", 0.0, 0.8333, 0.122], ["N", 1.0, 0.3333, 0.122], ["Ga", 0.1667, 0.6667, 0.1629], ["Ga", 0.3333, 1.0, 0.1629], ["Ga", 0.1667, 0.1667, 0.1629], ["Ga", 0.3333, 0.5, 0.1629], ["Ga", 0.5, 0.8333, 0.1629], ["Ga", 0.5, 0.3333, 0.1629], ["Ga", 0.6667, 0.6667, 0.1629], ["Ga", 0.8333, 1.0, 0.1629], ["Ga", 0.6667, 0.1667, 0.1629], ["Ga", 0.8333, 0.5, 0.1629], ["Ga", 0.0, 0.8333, 0.1629], ["Ga", 1.0, 0.3333, 0.1629], ["N", 0.0, 0.5, 0.1763], ["N", 0.1667, 0.8333, 0.1763], ["N", 0.0, 0.0, 0.1763], ["N", 0.1667, 0.3333, 0.1763], ["N", 0.3333, 0.6667, 0.1763], ["N", 0.3333, 0.1667, 0.1763], ["N", 0.5, 0.5, 0.1763], ["N", 0.6667, 0.8333, 0.1763], ["N", 0.5, 0.0, 0.1763], ["N", 0.6667, 0.3333, 0.1763], ["N", 0.8333, 0.6667, 0.1763], ["N", 0.8333, 0.1667, 0.1763], ["Ga", 0.0, 0.5, 0.2173], ["Ga", 0.1667, 0.8333, 0.2173], ["Ga", 0.0, 0.0, 0.2173], ["Ga", 0.1667, 0.3333, 0.2173], ["Ga", 0.3333, 0.6667, 0.2173], ["Ga", 0.3333, 0.1667, 0.2173], ["Ga", 0.5, 0.5, 0.2173], ["Ga", 0.6667, 0.8333, 0.2173], ["Ga", 0.5, 0.0, 0.2173], ["Ga", 0.6667, 0.3333, 0.2173], ["Ga", 0.8333, 0.6667, 0.2173], ["Ga", 0.8333, 0.1667, 0.2173], ["N", 0.1667, 0.6667, 0.2307], ["N", 0.3333, 1.0, 0.2307], ["N", 0.1667, 0.1667, 0.2307], ["N", 0.3333, 0.5, 0.2307], ["N", 0.5, 0.8333, 0.2307], ["N", 0.5, 0.3333, 0.2307], ["N", 0.6667, 0.6667, 0.2307], ["N", 0.8333, 1.0, 0.2307], ["N", 0.6667, 0.1667, 0.2307], ["N", 0.8333, 0.5, 0.2307], ["N", 0.0, 0.8333, 0.2307], ["N", 1.0, 0.3333, 0.2307], ["H", 0.3333, 1.0, 0.252], ["H", 0.1667, 0.1667, 0.252], ["H", 0.3333, 0.5, 0.252], ["H", 0.5, 0.8333, 0.252], ["H", 0.6667, 0.6667, 0.252], ["H", 0.6667, 0.1667, 0.252], ["H", 0.8333, 0.5, 0.252], ["H", 0.0, 0.8333, 0.252], ["H", 1.0, 0.3333, 0.252], ["Si", 0.6848, 0.5726, 0.6453], ["O", 0.944, 0.2905, 0.7583], ["O", 0.4725, 0.8181, 0.9169], ["O", 0.3332, 0.2348, 0.716], ["Sr", 0.3595, 0.3054, 0.658], ["O", 0.126, 0.5591, 0.7534], ["O", 0.2529, 0.329, 0.8725], ["O", 0.8189, 0.0921, 0.8728], ["O", 0.9432, 0.9339, 0.8758], ["O", 0.7975, 0.7911, 0.79], ["Sr", 0.8683, 0.4764, 0.9322], ["Si", 0.3062, 0.9758, 0.6393], ["O", 0.3947, 0.3809, 0.9178], ["O", 0.1613, 0.4474, 0.9166], ["Si", 0.4711, 0.8104, 0.9503], ["O", 0.0637, 0.5223, 0.962], ["Si", 0.1718, 0.4356, 0.6966], ["O", 0.8268, 0.0337, 0.6666], ["Si", 0.814, 0.8551, 0.7579], ["O", 0.6758, 0.8197, 0.8886], ["O", 0.1599, 0.8509, 0.6257], ["O", 0.8268, 0.4936, 0.7906], ["O", 0.4246, 0.6039, 0.888], ["Si", 0.987, 0.431, 0.7404], ["O", 0.0763, 0.792, 0.8703], ["Si", 0.5066, 0.7753, 0.8866], ["O", 0.0251, 0.4125, 0.7081], ["O", 0.0266, 0.7549, 0.6919], ["O", 0.8515, 0.4505, 0.7388], ["O", 0.4819, 0.8499, 0.8611], ["Si", 0.669, 0.3001, 0.6572], ["O", 0.7608, 0.2431, 0.6747], ["Si", 0.015, 0.6237, 0.8617], ["O", 0.8154, 0.6568, 0.6239], ["Sr", 0.0597, 0.9477, 0.8174], ["Si", 0.2803, 0.5711, 0.752], ["O", 0.0835, 0.1876, 0.7356], ["O", 0.8995, 0.8173, 0.7376], ["O", 0.6518, 0.7931, 0.746], ["Si", 0.7321, 0.4064, 0.7643], ["O", 0.2303, 0.925, 0.7298], ["O", 0.1053, 0.0236, 0.6949], ["O", 0.3131, 0.493, 0.7752], ["Si", 0.0099, 0.8455, 0.9466], ["O", 0.6195, 0.4398, 0.7517], ["O", 0.5853, 0.9903, 0.7593], ["Si", 0.242, 0.2338, 0.843], ["O", 0.9182, 0.7504, 0.916], ["O", 0.4116, 0.0838, 0.764], ["O", 0.8643, 0.0196, 0.7644], ["Si", 0.1726, 0.1772, 0.7102], ["O", 0.1224, 0.966, 0.9171], ["Si", 0.8318, 0.0308, 0.6326], ["O", 0.6115, 0.8093, 0.9613], ["O", 0.6315, 0.3917, 0.8278], ["Si", 0.4743, 0.365, 0.9462], ["O", 0.5373, 0.4955, 0.6274], ["Sr", 0.3593, 0.3086, 0.7687], ["Sr", 0.622, 0.1204, 0.8534], ["Si", 0.5488, 0.8304, 0.7631], ["O", 0.8885, 0.6019, 0.8396], ["O", 0.764, 0.8855, 0.8364], ["O", 0.2019, 0.8474, 0.7872], ["O", 0.2237, 0.5304, 0.6686], ["Sr", 0.3241, 0.7737, 0.8187], ["O", 0.1322, 0.6067, 0.8455], ["Si", 0.1824, 0.4951, 0.9481], ["O", 0.6254, 0.3965, 0.9375], ["O", 0.5292, 0.4579, 0.8706], ["O", 0.8254, 0.3301, 0.8343], ["O", 0.1333, 0.8289, 0.9611], ["Si", 0.8016, 0.9421, 0.8688], ["O", 0.7203, 0.4684, 0.6644], ["Si", 0.7492, 0.0972, 0.6867], ["O", 0.292, 0.5187, 0.7198], ["Sr", 0.1456, 0.1935, 0.9277], ["O", 0.3133, 0.1195, 0.6264], ["O", 0.3891, 0.7398, 0.7531], ["O", 0.969, 0.0198, 0.6233], ["Sr", 0.6756, 0.6686, 0.9305], ["O", 0.4609, 0.9367, 0.9639], ["O", 0.1704, 0.0586, 0.7726], ["Si", 0.8014, 0.4521, 0.8236], ["O", 0.4984, 0.5015, 0.964], ["Si", 0.5372, 0.4579, 0.8366], ["O", 0.5973, 0.6156, 0.8252], ["O", 0.6851, 0.6791, 0.6684], ["Si", 0.1535, 0.9018, 0.6997], ["O", 0.2791, 0.9561, 0.6741], ["O", 0.8618, 0.7052, 0.963], ["O", 0.7957, 0.2955, 0.9726], ["Si", 0.0234, 0.8648, 0.8925], ["O", 0.5885, 0.9817, 0.69], ["O", 0.5166, 0.0343, 0.8104], ["Sr", 0.7822, 0.6074, 0.7127], ["O", 0.9956, 0.9791, 0.96], ["O", 0.6696, 0.2428, 0.7717], ["Si", 0.1926, 0.5088, 0.6348], ["Si", 0.3955, 0.446, 0.8875], ["O", 0.4399, 0.9651, 0.6275], ["O", 0.8356, 0.1662, 0.6209], ["Si", 0.9261, 0.151, 0.7437], ["Sr", 0.0269, 0.3487, 0.8591], ["O", 0.5145, 0.2217, 0.6696], ["O", 0.6919, 0.8823, 0.6233], ["O", 0.2592, 0.1022, 0.8485], ["O", 0.3339, 0.6486, 0.6236], ["O", 0.3569, 0.2183, 0.9601], ["Sr", 0.5143, 0.7795, 0.6612], ["O", 0.947, 0.5126, 0.8863], ["O", 0.3328, 0.6513, 0.9601], ["O", 0.1629, 0.2879, 0.6873], ["O", 0.8318, 0.1236, 0.7161], ["O", 0.677, 0.2993, 0.624], ["Si", 0.6782, 0.7708, 0.8126], ["Si", 0.2383, 0.9658, 0.7647], ["Sr", 0.9506, 0.8477, 0.6556], ["O", 0.1988, 0.3693, 0.6251], ["O", 0.1803, 0.3641, 0.9648], ["O", 0.0973, 0.1987, 0.8295], ["Sr", 0.4794, 0.1065, 0.7126], ["Si", 0.5464, 0.0874, 0.7794], ["O", 0.0521, 0.5039, 0.6247], ["O", 0.5633, 0.7988, 0.7965], ["O", 0.3804, 0.3576, 0.8246]]}, "definitions": "The barrier for holes is the channel's valence edge less the insulator's, and that for electrons is the insulator's conduction edge less the channel's. By our own rule, the glass's valence edge passes over one filled level for every 20 anions, which in oxides usually puts it 0.2 to 0.7 eV under the highest, and with nitrogen can put it further. Its conduction edge passes over up to as many empty levels that are spread over fewer than ten atoms.", "run_times": ["r²SCAN and HSE06 on the channel's crystal (4 atoms): 11 s on 16 vCPUs (Intel Xeon).", "melt, quench and vibrations of the glass with PET-MAD, 6 runs (108 atoms): 1,005 to 2,732 s each on 4 vCPUs (AMD EPYC, Intel Xeon).", "r²SCAN relaxation of the glass in the DFT code, 6 runs (108 atoms): 101 to 425 s each on 16 vCPUs (AMD EPYC, Intel Xeon).", "levels of the glass in the DFT code, once with HSE06 and twice with dielectric-dependent PBE0, 6 runs (108 atoms): 180 to 678 s each on 16 vCPUs (AMD EPYC, Intel Xeon).", "melt and quench of the insulator on the channel with PET-MAD, 10 runs (293 atoms): 996 to 2,122 s each on 16 vCPUs (AMD EPYC, Intel Xeon).", "r²SCAN relaxation of the stack in the DFT code, 10 runs (383 atoms): 360 to 861 s each on 16 vCPUs (AMD EPYC, Intel Xeon)."]}